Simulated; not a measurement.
{"formula": "Gd4Si3S12", "space_group": "R3c", "property": "relaxed structure and formation energy", "method": {"name": "r²SCAN", "program": "dft", "known_error": "On compounds other than oxides and halides in our tests, it missed measured formation enthalpies by 0.06 eV per atom and volumes by 1.6% on average. Its competing phases and elements may have used any of our builds. Put on one zero, their energies agreed within 0.13 meV per atom in nine of ten, but about one magnetic run in fifty ended in another state."}, "notes": ["A learned potential took the relaxation's first steps, and DFT finished it. No distortion of lower symmetry was looked for, except any that an order of spins or orbitals brings, so the crystal may be unstable against one.", "The hull is built from a list of measured and predicted phases of these elements, in the same method. Most of those were relaxed by a learned potential and then loosely by DFT, which in a few left the potential's cell as it was.", "A label such as Gd1 counts that element's sites, in the structure's order.", "A real form can lie above another if it is made at high pressure or temperature. DFT can also misrank two forms, as r²SCAN puts rutile above anatase, and hcp Co above bcc.", "The gap in r²SCAN is typically 20 to 30% too narrow, by our tests.", "r²SCAN can choose the wrong magnetic order, or give one to a crystal that really has none."], "caution": "Some of these results are doubtful; see the notes after them.", "structure": {"cell": {"a": 19.02, "c": 7.794}, "sites": [["Gd", "6a", 0, 0, 0], ["Gd", "18b", 0.006, 0.234, 0.2152], ["Si", "18b", 0.1474, 0.4676, 0.3296], ["S", "18b", 0.0652, 0.3982, 0.5275], ["S", "18b", 0.0856, 0.203, 0.5107], ["S", "18b", 0.1244, 0.0619, 0.2491], ["S", "18b", 0.151, 0.3802, 0.1685]], "relaxed_in": "r²SCAN", "before_relaxation": {"source": "a calculated one from the Materials Project", "space_group": "R3c", "cell": {"a": 18.964, "c": 7.767}, "sites": [["Gd", "6a", 0, 0, 0], ["Gd", "18b", 0.0062, 0.2344, 0.2165], ["Si", "18b", 0.1475, 0.4677, 0.3306], ["S", "18b", 0.0652, 0.3981, 0.5285], ["S", "18b", 0.0857, 0.203, 0.5116], ["S", "18b", 0.1244, 0.0617, 0.2494], ["S", "18b", 0.1511, 0.3803, 0.1691]]}}, "values": {"formation_energy_eV_per_atom": -1.609, "energy_above_hull_meV_per_atom": 15, "cohesive_energy_eV_per_atom": 5.06, "band_gap_eV": 2.29, "gap_is_direct": false, "least_direct_gap_eV": 2.31, "density_g_per_cm3": 4.48, "volume_Å3_per_atom": 21.42, "magnetic_order": "antiferromagnetic", "kind_of_order_is_decided_in_this_method": false, "net_moment_μB_per_formula_unit": 0.0, "dimensions_of_bonding": 3, "is_polar": true, "nearest_neighbours_Å": {"Si–S": 2.11, "Gd–S": 2.79}, "neighbours": {"Gd1": "9 S (3 at 2.82, 3 at 2.83 and 3 at 3.36 Å)", "Gd2": "9 S (7 at 2.79 to 2.97 and 2 at 3.58 to 3.66 Å) and 1 Si at 3.58 Å", "Si": "4 S (2 at 2.11, 1 at 2.12 and 1 at 2.16 Å) [SiS₄ tetrahedron, angles 102 to 122°]", "S1, S2 and S4": "1 Si at 2.11 to 2.12 Å and 3 Gd (2 at 2.79 to 2.97 and 1 at 3.36 to 3.66 Å)", "S3": "1 Si at 2.16 Å and 3 Gd (1 at 2.82, 1 at 2.83 and 1 at 2.86 Å)"}, "shortest_distances_of_other_pairs_Å": {"Gd–Gd": 3.9}, "lowest_mixture_of_other_formulas": [{"formula": "Gd2S3", "space_group": "Pnma", "share_of_atoms": 0.526, "formation_energy_eV_per_atom": -2.356, "structure_is_from": "the Materials Project"}, {"formula": "SiS2", "space_group": "P2_1/c", "share_of_atoms": 0.474, "formation_energy_eV_per_atom": -0.761, "structure_is_by_analogy": true}], "energy_above_that_mixture_meV_per_atom": -8}, "measured": ["Measured on Gd4Si3S12 (monoclinic, P21/c): density 4.185 g/cm³ (single crystal, calculated from X-ray cell).", "Measured on Gd4Si3S12 (P21/c): volume 22.93 Å³/atom (diffraction)."], "notes_on_the_results": {"notes": ["The lowest orders that were compared lie within 1 meV per magnetic atom of each other, so in this method the crystal would order only below about 10 K, if at all, unless other pairs of spins couple more strongly.", "Through its 9 S, Gd1 shares faces with 2 Gd, edges with 6 Gd and 3 Si, and corners with 3 Si. Through its 9 S, Gd2 shares faces with 2 Gd, edges with 2 Gd and 3 Si, and corners with 8 Gd and 3 Si. Through its 4 S, Si shares edges with 4 Gd, and corners with 4 Gd.", "The formation energy is relative to ferromagnetic hcp Gd, diamond Si and orthorhombic S₈.", "The crystal lies 15 meV per atom above another structure of this formula, a measured one (COD 1535101) in space group P2_1/c. That structure has a formation energy of −1.624 eV per atom and 23.5 Å³ per atom, and is listed with 76 atoms in its primitive cell. On its own mesh of k-points, that structure's gap is 2.3 eV in r²SCAN (a full calculation may find another magnetic order, and a gap that differs by about 1 eV).", "The SiS₂ in the mixture lies 2 meV per atom below a measured form, which is in space group Ibam (COD 1010272).", "The relaxed crystal is itself among the listed phases, one from the Materials Project, and the Materials Project or the COD lists a sample in its space group.", "The magnetic order is undecided, since the lowest states are too close to rank with confidence.", "The band gap is indirect, from a point near k = (0.14, 0.06, 0) to a point near k = (0, 0.96, 0.33). The least direct gap lies at a point near k = (0.14, 0.06, 0). Here k is in the reciprocal axes of the conventional cell."]}, "run_times": {"relaxation_and_ground_state": ["The learned potential PET-OMat, first guess at the structure, which DFT may not use (38 atoms): 9 s on 4 vCPUs (Intel Xeon).", "r²SCAN single point, 32 runs (spin-polarised): from 11 s (38 atoms, 7 k-points, light settings) to 1.9 min (38 atoms, 80 k-points) on 16 vCPUs, summing to 14 min.", "r²SCAN single point, 14 runs (38 atoms, spin-polarised, light settings): from 36 s (7 k-points) to 48 s (8 k-points) on 4 vCPUs (AMD EPYC), summing to 9.8 min.", "r²SCAN relaxation (38 atoms, 3×3×3 k-mesh, spin-polarised, 7 steps): 51 s on 16 vCPUs (AMD EPYC).", "r²SCAN single point with band energies, 3 runs (38 atoms, 80 k-points, spin-polarised): from 2.2 min (bands at 28 k-points) to 3.6 min (bands at 86 k-points) on 16 vCPUs (AMD EPYC), summing to 9.0 min.", "Together these used 7.1 vCPU-hours."]}}